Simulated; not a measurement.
{"defect": "a vacancy of In", "place": "2.2 Å into the In₀.₅Ga₀.₅As from interface 1, the (001) interface of In₀.₅Ga₀.₅As under InP", "stack": "In₀.₅Ga₀.₅As on InP(001)", "series": ["the In vacancy in a stack of In₀.₅Ga₀.₅As on InP(001), by its depth at interface 1, the (001) interface of In₀.₅Ga₀.₅As under InP"], "model": "The clean cell has 192 atoms and is 11.8 × 11.8 Å in the plane. It repeats 19 Å of In₀.₅Ga₀.₅As and 16 Å of InP, with no vacuum. The cell is a coherent (001) superlattice of 19 Å of In₀.₅Ga₀.₅As and 16 Å of InP, with InP's r²SCAN lattice constant in the plane (a = 5.907 Å). The In₀.₅Ga₀.₅As is stretched by 0.3%. An alloy is ordered, so that each site's four neighbours have their sublattice's mean composition, and its band edges differ somewhat from a random one's. Both interfaces have In–As bonds. It was built from the ideal lattices, and r²SCAN relaxed its atoms and its period.", "method": "Plane-wave PAW DFT in our DFT code, with waves that fade out about a cutoff of 510 eV and end at 561, the one k-point (¼, ¼, ¼) and 0.01 eV of Gaussian smearing. The meta-GGA r²SCAN and the screened hybrid HSE06 each relaxed all the atoms, at a fixed lattice. The learned potential PET-MAD, which knows no charge, relaxed 70 starts near this site and proposed 30 forms. Rough neutral single points, and then the relaxed states' orbitals, suggested which charges could be stable with the Fermi level between about -0.2 and 1.2 eV on HSE06's scale below. No charge past ±4 was tried, nor past ±2 in a cell that differs from the clean one only by an O atom or an added H. r²SCAN relaxed the likeliest forms, and some that were built by rule, with the charge +3, +2, +1, 0, −1, −2 or −3. In each charge that it held, it also relaxed any new form among the lowest two that another learned potential found from those forms and 32 or more distortions. That search had two rounds, whose starts and forms are counted together, repeats included. The second had more and other distortions, and handed up to twice as many forms to r²SCAN. HSE06 relaxed the lowest of them and further starts, with the charge +3, +2, +1, 0, −1, −2 or −3. Each charge's lowest state was then solved again, in every functional, with a free spin and a search for lower electronic states. A charge counts only if it stays at the defect. Its periodic images are removed by this study's own solution of Komsa and Pasquarello's model, with a Gaussian charge and a fitted dipole between layers of calculated permittivity, lined up at the far atoms. As a check, HSE06 relaxed each state again in a cell of twice the area, without that search. A layer's band edges are calculated apart, in the same functional on a k-mesh, and lined up by the potential at its inner atoms. They are the bulk material's, and lack a thin layer's confinement, though a monolayer's are those of the lone sheet. A crystal's have r²SCAN's shift from spin–orbit coupling, which nothing else has, and a glass's lie in the tails of its bands. No energy has vibrations or temperature.", "known_errors": "Against 10 measured levels of dangling bonds at Si and SiC under SiO₂, HSE06 was 0.58 eV off on average (28% of the gap). That failed our check, as it did no better between like cases than predicting no change. On Si its +1/0 levels were on average 0.31 eV too low (28%), and its 0/−1 levels 0.13 eV too high (12%). On SiC those of a C adatom over a second-layer C, which may not be the measured centre, were 2.01 eV too high (62%). Against 46 measured levels of main-group defects in bulk crystals, placed in the middle of such stacks' channels, HSE06 gave a value for 43, and was 0.13 eV off on average (7% of the gap). That missed our marks, but beat predicting no change between like cases. Against 24 measured levels of transition metals placed likewise, HSE06 was 0.18 eV off on average (13% of the gap). That passed our check. Against 7 measured valence offsets of heterojunctions, HSE06 was 0.12 eV off on average (23% of their size). That missed our marks, but beat predicting no change between like cases. HSE06's isotropic hyperfine couplings were a median of 22% from 9 measured ones. That missed our marks, but beat predicting no change between like cases. This stack's HSE06 barrier for holes from In₀.₅Ga₀.₅As into InP, as a mean over its interfaces, is 0.11 eV (33%) over the median of 3 laboratories' measurements. A 4×4 k-mesh moved r²SCAN's formation energies of seven defects by up to 0.03 eV (about 1%) in a stack on Si that is 12 Å wide, and a Si vacancy's by 0.18 eV (about 5%) in one of 11 Å. The search for forms had one round unless the method says two, and it can miss a lower one, above all in a glass. After one round, a harder search put some charge over 0.1 eV lower in r²SCAN in 18 of 70 random defects, by 0.55 eV on average (19% of those formation energies) and up to 1.3. After two, a third round did so in 8 of 50 others, by 0.47 eV on average (23% of those formation energies) and up to 1.0. A state with fewer than two unpaired electrons had our DFT code's light search for lower electronic states, and its standard one lowered none of 180 such states. In 139 defects, VASP's r²SCAN levels on the same structures differed by 0.02 eV on average (0.8% of the first layer's HSE06 gap).", "notes": ["In r²SCAN charge −3 lies 0.16 eV lower, by its relaxation alone, once the defect has moved to a site nearby, which isn't counted here.", "In HSE06's charge +3, +2, +1 and 0 a neighbouring As has moved into the vacant site and left its own, which makes another defect. So a level between such a charge and another joins two different defects.", "A cell of twice the area moves HSE06's energy of charge 0 by +0.16 eV, so the values aren't converged to better than that.", "HSE06's charge −1 has opposed spins, and is a broken-symmetry state.", "At a level outside the gap of In₀.₅Ga₀.₅As, one of the two charges would in time give its carrier to those bands. It stays at the defect here, since this thin cell's gap is wider or its own atoms hold it.", "In HISS charge −1 has another spin than in HSE06."], "conventions": "Edges, levels and orbitals count from each functional's own valence edge of In₀.₅Ga₀.₅As, where that layer comes nearest to the defect. A formation energy has the Fermi level there, and exchanges atoms with tetragonal In. A solid element has its r²SCAN structure, a dense k-mesh, and no spin unless it's Cr, Mn, Fe, Co or Ni. A hybrid's energy for a metal is a doubtful zero, as the program often warned there of an unstable state, and its search lowered Co and Ni by 0.1 to 0.3 eV an atom. Atoms keep their numbers in the clean stack. The near atoms' places count from the defect's centre, with z across the layers. Each is at its periodic image nearest that, so a bond may cross the cell's edge. An IAO charge is an atom's charge in our DFT code's intrinsic atomic orbitals. A distortion includes any shift of whole layers against each other, which so small a cell can exaggerate.", "the_site_in_the_clean_stack_in_HSE06": {"atoms": [{"atom": "In89", "bonds_angstrom": ["As 2.621", "As 2.621", "As 2.627", "As 2.627"], "bond_angles_degrees": [106.5, 106.5, 109.7, 109.8, 110.2, 114.2], "iao_charge": 0.25}], "distances_between_its_neighbours_angstrom": [4.2, 4.2, 4.29, 4.29, 4.31, 4.4]}, "band_edges_eV": {"HSE06": {"In₀.₅Ga₀.₅As": {"valence": 0.0, "conduction": 0.51}, "InP": {"valence": -0.46, "conduction": 0.86}}, "HISS": {"In₀.₅Ga₀.₅As": {"valence": 0.0, "conduction": 0.83}, "InP": {"valence": -0.5, "conduction": 1.2}}, "TASK": {"In₀.₅Ga₀.₅As": {"valence": 0.0, "conduction": 0.82}, "InP": {"valence": -0.47, "conduction": 1.31}}, "r²SCAN": {"In₀.₅Ga₀.₅As": {"valence": 0.0, "conduction": 0.19}, "InP": {"valence": -0.42, "conduction": 0.58}}, "G₀W₀ from HSE06, in the bulk crystal, on HSE06's scale, with no like correction to the defect's levels": {"known_error": "G₀W₀'s edges aren't shown to be better than the hybrids'. It has no vertex terms or vibrations, its gap of Si is 1.41 eV, or 26% over the 1.12 measured at room temperature, and a start from r²SCAN made seven crystals' gaps 6 to 15% narrower.", "In₀.₅Ga₀.₅As": {"valence": -0.54, "conduction": 0.13}, "InP": {"valence": -1.03, "conduction": 0.44}}}, "lowest held charges as the Fermi level rises through the gap of In₀.₅Ga₀.₅As": {"HSE06": ["+1"], "HISS": ["+3", "+1", "−3"], "TASK": ["+1", "−2", "−3"], "r²SCAN": ["+1"]}, "charge_transition_levels": [{"charges": "+3/+2", "eV": {"HSE06": 0.14, "HISS": 0.36, "TASK": -0.04, "r²SCAN": -0.13}, "against In₀.₅Ga₀.₅As": {"in the gap": ["HSE06", "HISS"], "under the valence edge": ["TASK", "r²SCAN"]}, "in_HSE06": {"both_charges_can_be_the_lowest": false, "mass_weighted_distortion_angstrom_root_u": 30.4, "note": "The two charges differ in their bonds, so the distortion and any relaxation energy include that rebonding, which may have a barrier.", "from the edges of In₀.₅Ga₀.₅As, eV": {"over_valence": 0.14, "under_conduction": 0.37}, "from the edges of InP, eV": {"over_valence": 0.6, "under_conduction": 0.72}, "at the fixed atoms of charge +3": {"vertical_level_eV": 0.79, "relaxation_energy_eV": 0.65}, "eV in a cell of twice the area": 0.16}}, {"charges": "+3/+1", "eV": {"HSE06": -0.13, "HISS": 0.07, "TASK": -0.31, "r²SCAN": -0.36}, "against In₀.₅Ga₀.₅As": {"under the valence edge": ["HSE06", "TASK", "r²SCAN"], "in the gap": ["HISS"]}, "in_HSE06": {"both_charges_can_be_the_lowest": true, "mass_weighted_distortion_angstrom_root_u": 32.1, "note": "The two charges differ in their bonds, so the distortion and any relaxation energy include that rebonding, which may have a barrier.", "from the edges of In₀.₅Ga₀.₅As, eV": {"over_valence": -0.13, "under_conduction": 0.64}, "from the edges of InP, eV": {"over_valence": 0.33, "under_conduction": 0.99}, "eV in a cell of twice the area": -0.12}}, {"charges": "+2/+1", "eV": {"HSE06": -0.4, "HISS": -0.22, "TASK": -0.57, "r²SCAN": -0.58}, "against In₀.₅Ga₀.₅As": {"under the valence edge": ["HSE06", "HISS", "TASK", "r²SCAN"]}, "in_HSE06": {"both_charges_can_be_the_lowest": false, "mass_weighted_distortion_angstrom_root_u": 7.5, "note": "The two charges differ in their bonds, so the distortion and any relaxation energy include that rebonding, which may have a barrier.", "from the edges of In₀.₅Ga₀.₅As, eV": {"over_valence": -0.4, "under_conduction": 0.92}, "from the edges of InP, eV": {"over_valence": 0.06, "under_conduction": 1.26}, "at the fixed atoms of charge +2": {"vertical_level_eV": 0.21, "relaxation_energy_eV": 0.61}, "eV in a cell of twice the area": -0.4}}, {"charges": "+1/0", "eV": {"HSE06": 0.73, "HISS": 0.94, "TASK": 0.64, "r²SCAN": 0.47}, "against In₀.₅Ga₀.₅As": {"over the conduction edge": ["HSE06", "HISS", "r²SCAN"], "in the gap": ["TASK"]}, "in_HSE06": {"both_charges_can_be_the_lowest": false, "mass_weighted_distortion_angstrom_root_u": 5.7, "from the edges of In₀.₅Ga₀.₅As, eV": {"over_valence": 0.73, "under_conduction": -0.22}, "from the edges of InP, eV": {"over_valence": 1.2, "under_conduction": 0.13}, "at the fixed atoms of charge +1": {"vertical_level_eV": 1.14, "relaxation_energy_eV": 0.41}, "at the fixed atoms of charge 0": {"vertical_level_eV": 0.32, "relaxation_energy_eV": 0.42}, "eV in a cell of twice the area": 0.82}}, {"charges": "+1/−3", "eV": {"HSE06": 0.56, "HISS": 0.71, "TASK": 0.42, "r²SCAN": 0.31}, "against In₀.₅Ga₀.₅As": {"over the conduction edge": ["HSE06", "r²SCAN"], "in the gap": ["HISS", "TASK"]}, "in_HSE06": {"both_charges_can_be_the_lowest": true, "mass_weighted_distortion_angstrom_root_u": 22.4, "note": "The two charges differ in their bonds, so the distortion and any relaxation energy include that rebonding, which may have a barrier.", "from the edges of In₀.₅Ga₀.₅As, eV": {"over_valence": 0.56, "under_conduction": -0.04}, "from the edges of InP, eV": {"over_valence": 1.02, "under_conduction": 0.3}, "eV in a cell of twice the area": 0.53}}, {"charges": "0/−1", "eV": {"HSE06": 0.59, "HISS": 0.6, "TASK": 0.19, "r²SCAN": 0.22}, "against In₀.₅Ga₀.₅As": {"over the conduction edge": ["HSE06", "r²SCAN"], "in the gap": ["HISS", "TASK"]}, "in_HSE06": {"both_charges_can_be_the_lowest": false, "mass_weighted_distortion_angstrom_root_u": 20.2, "note": "The two charges differ in their bonds, so the distortion and any relaxation energy include that rebonding, which may have a barrier.", "from the edges of In₀.₅Ga₀.₅As, eV": {"over_valence": 0.59, "under_conduction": -0.08}, "from the edges of InP, eV": {"over_valence": 1.05, "under_conduction": 0.27}, "at the fixed atoms of charge 0": {"vertical_level_eV": 1.06, "relaxation_energy_eV": 0.47}, "eV in a cell of twice the area": 0.54}}, {"charges": "−1/−2", "eV": {"HSE06": 0.35, "HISS": 0.63, "TASK": 0.3, "r²SCAN": 0.14}, "against In₀.₅Ga₀.₅As": {"in the gap": ["HSE06", "HISS", "TASK", "r²SCAN"]}, "in_HSE06": {"both_charges_can_be_the_lowest": false, "from the edges of In₀.₅Ga₀.₅As, eV": {"over_valence": 0.35, "under_conduction": 0.16}, "from the edges of InP, eV": {"over_valence": 0.81, "under_conduction": 0.51}, "at the fixed atoms of charge −1": {"vertical_level_eV": 0.51, "relaxation_energy_eV": 0.16}, "at the fixed atoms of charge −2": {"vertical_level_eV": 0.22, "relaxation_energy_eV": 0.13}, "eV in a cell of twice the area": 0.29}}, {"charges": "−2/−3", "eV": {"HSE06": 0.55, "HISS": 0.69, "TASK": 0.53, "r²SCAN": 0.42}, "against In₀.₅Ga₀.₅As": {"over the conduction edge": ["HSE06", "r²SCAN"], "in the gap": ["HISS", "TASK"]}, "in_HSE06": {"both_charges_can_be_the_lowest": false, "from the edges of In₀.₅Ga₀.₅As, eV": {"over_valence": 0.55, "under_conduction": -0.04}, "from the edges of InP, eV": {"over_valence": 1.01, "under_conduction": 0.31}, "at the fixed atoms of charge −2": {"vertical_level_eV": 0.69, "relaxation_energy_eV": 0.14}, "at the fixed atoms of charge −3": {"vertical_level_eV": 0.45, "relaxation_energy_eV": 0.1}, "eV in a cell of twice the area": 0.49}}], "U = E(q+1) + E(q−1) − 2E(q), in eV, by q": {"+2": {"HSE06": -0.54, "HISS": -0.59, "TASK": -0.54, "r²SCAN": -0.45}, "+1": {"HSE06": 1.13, "HISS": 1.16, "TASK": 1.21, "r²SCAN": 1.05}, "0": {"HSE06": -0.14, "HISS": -0.34, "TASK": -0.45, "r²SCAN": -0.25}, "−1": {"HSE06": -0.24, "HISS": 0.03, "TASK": 0.1, "r²SCAN": -0.08}, "−2": {"HSE06": 0.2, "HISS": 0.06, "TASK": 0.23, "r²SCAN": 0.28}}, "charge_states": [{"charge": "+3", "formation_energy_eV": {"HSE06": 2.87, "HISS": 2.93, "r²SCAN": 3.57}, "in_HSE06": {"net_spin_moment_mu_B": 0, "atoms": [{"atom": "As97", "bonds_angstrom": {"As87": 2.487, "Ga94": 2.527, "In109": 2.676, "In106": 2.677}, "bond_angles_degrees": [102.8, 108.6, 109.6, 110.0, 110.4, 115.4], "iao_charge": -0.1, "iao_charge_in_the_clean_stack": -0.22}, {"atom": "As103", "bonds_angstrom": {"As87": 2.503, "Ga95": 2.539, "In105": 2.68, "In111": 2.69}, "bond_angles_degrees": [101.5, 108.4, 108.5, 110.6, 111.1, 116.1], "iao_charge": -0.1, "iao_charge_in_the_clean_stack": -0.22}, {"atom": "As81", "bonds_angstrom": {"As87": 2.485, "Ga93": 2.523, "Ga77": 2.533, "In73": 2.666}, "bond_angles_degrees": [105.5, 105.9, 107.1, 108.7, 111.9, 116.9], "iao_charge": -0.04, "iao_charge_in_the_clean_stack": -0.17}, {"atom": "As87", "bonds_angstrom": {"As81": 2.485, "As97": 2.487, "As103": 2.503}, "bond_angles_degrees": [103.6, 104.0, 106.8], "iao_charge": 0.1, "iao_charge_in_the_clean_stack": -0.17}, {"atom": "In74", "bonds_angstrom": {"As65": 2.563, "As72": 2.569, "As82": 2.569}, "bond_angles_degrees": [114.6, 117.9, 119.8], "iao_charge": 0.38, "iao_charge_in_the_clean_stack": 0.24}, {"atom": "Ga79", "bonds_angstrom": {"As71": 2.403, "As67": 2.41, "As83": 2.417}, "bond_angles_degrees": [116.6, 119.3, 120.6], "iao_charge": 0.24, "iao_charge_in_the_clean_stack": 0.1}, {"atom": "Ga96", "bonds_angstrom": {"As104": 2.389, "As99": 2.399, "As84": 2.413}, "bond_angles_degrees": [115.4, 120.2, 120.7], "iao_charge": 0.23, "iao_charge_in_the_clean_stack": 0.11}], "distances_across_the_defect_angstrom": {"As81–As87": 2.48, "As97–As87": 2.49, "As103–As87": 2.5, "As97–As81": 3.91, "As103–As81": 3.93, "As97–As103": 4.01}, "new_bonds_angstrom": {"As81–As87": 2.48, "As87–As97": 2.49, "As87–As103": 2.5}, "broken_bonds_angstrom": {"In74–As87": 4.39, "Ga79–As87": 4.58, "As87–Ga96": 4.58}, "largest_move_of_a_host_atom_angstrom": {"within 5 Å": 2.47, "beyond": 0.11}, "localised_orbitals": [{"eV": 0.75, "spin": "both", "filling": 0.0, "share_on_the_near_atoms": 0.6, "largest_shares": {"In74": 0.16, "As87": 0.08, "Ga79": 0.08, "Ga96": 0.07}}, {"eV": 1.57, "spin": "both", "filling": 0.0, "share_on_the_near_atoms": 0.47, "largest_shares": {"As87": 0.1, "In74": 0.07, "As103": 0.06, "As81": 0.03}}], "included_correction_for_periodic_images_eV": 0.21, "near_atoms_angstrom": {"As87": [-0.02, 0.09, -0.12], "As103": [-1.34, -1.46, 1.34], "As97": [1.48, 1.39, 1.38], "As81": [1.53, -1.41, -1.35], "Ga95": [-2.87, -2.92, -0.07], "Ga94": [2.93, 2.89, -0.04], "In73": [0.0, -2.94, -2.9], "Ga77": [2.92, -0.01, -2.94], "In111": [-2.85, 0.01, 3.01], "Ga93": [2.96, -2.95, 0.04], "In106": [0.01, 2.86, 3.07], "In105": [0.08, -2.94, 3.07], "In109": [2.99, -0.08, 3.04], "In74": [0.27, 3.21, -3.19], "Ga96": [-3.25, 3.32, 0.3], "Ga79": [-3.25, -0.34, -3.34], "As83": [-4.3, -1.45, -1.47], "As99": [-4.36, 1.53, 1.46], "As104": [-1.48, 4.37, 1.5], "As98": [1.57, -4.37, 1.47], "As65": [1.59, 1.42, -4.47], "As82": [1.63, 4.49, -1.43], "As71": [-1.55, -1.57, -4.51], "As67": [-4.34, 1.51, -4.45], "As84": [-4.35, 4.48, -1.51], "As72": [-1.65, 4.38, -4.42]}}, "change of HSE06's formation energy in a cell of twice the area, eV": 0.05}, {"charge": "+2", "formation_energy_eV": {"HSE06": 3.01, "HISS": 3.29, "r²SCAN": 3.44}, "in_HSE06": {"net_spin_moment_mu_B": 1, "atoms": [{"atom": "As97", "bonds_angstrom": {"As103": 2.476, "Ga94": 2.507, "In106": 2.673, "In109": 2.681}, "bond_angles_degrees": [100.6, 105.3, 107.8, 111.2, 112.9, 117.6], "iao_charge": -0.1, "iao_charge_in_the_clean_stack": -0.22}, {"atom": "As103", "bonds_angstrom": {"As97": 2.476, "As81": 2.505, "As87": 2.52}, "bond_angles_degrees": [103.3, 104.5, 104.8], "iao_charge": 0.11, "iao_charge_in_the_clean_stack": -0.22}, {"atom": "As81", "bonds_angstrom": {"As103": 2.505, "Ga77": 2.529, "Ga93": 2.537, "In73": 2.668}, "bond_angles_degrees": [104.1, 106.4, 107.6, 107.9, 112.3, 117.5], "iao_charge": -0.05, "iao_charge_in_the_clean_stack": -0.17}, {"atom": "As87", "bonds_angstrom": {"As103": 2.52, "Ga96": 2.538, "Ga79": 2.546, "In74": 2.657}, "bond_angles_degrees": [106.6, 107.5, 109.2, 109.7, 111.4, 112.4], "iao_charge": -0.05, "iao_charge_in_the_clean_stack": -0.17}, {"atom": "Ga95", "bonds_angstrom": {"As83": 2.411, "As100": 2.411, "As88": 2.413}, "bond_angles_degrees": [117.4, 117.8, 120.2], "iao_charge": 0.23, "iao_charge_in_the_clean_stack": 0.11}, {"atom": "In105", "bonds_angstrom": {"P113": 2.526, "P120": 2.537, "As98": 2.647}, "bond_angles_degrees": [106.7, 109.0, 113.8], "iao_charge": 0.25, "iao_charge_in_the_clean_stack": 0.28}, {"atom": "In111", "bonds_angstrom": {"P119": 2.529, "P115": 2.539, "As99": 2.657}, "bond_angles_degrees": [107.0, 109.5, 112.4], "iao_charge": 0.25, "iao_charge_in_the_clean_stack": 0.29}], "distances_across_the_defect_angstrom": {"As97–As103": 2.48, "As103–As81": 2.5, "As103–As87": 2.52, "As97–As81": 3.91, "As97–As87": 3.96, "As81–As87": 3.97}, "new_bonds_angstrom": {"As81–As103": 2.5, "As87–As103": 2.52, "As97–As103": 2.48}, "broken_bonds_angstrom": {"Ga95–As103": 4.57, "As103–In105": 4.09, "As103–In111": 4.13}, "largest_move_of_a_host_atom_angstrom": {"within 5 Å": 2.52, "beyond": 0.08}, "hirshfeld_spins": {"In111": 0.23, "In105": 0.23, "P115": 0.05, "P120": 0.05}, "hyperfine_couplings_MHz": [{"atom": "In111", "isotope": "In-115", "isotropic": 733.2, "principal_values": [661.6, 667.8, 870.1]}, {"atom": "In105", "isotope": "In-115", "isotropic": 707.4, "principal_values": [637.0, 643.2, 841.9]}, {"atom": "As103", "isotope": "As-75", "isotropic": 452.3, "principal_values": [446.4, 453.5, 457.2]}, {"atom": "P115", "isotope": "P-31", "isotropic": 44.6, "principal_values": [26.0, 27.8, 80.0]}], "localised_orbitals": [{"eV": 0.2, "spin": "down", "filling": 0.0, "share_on_the_near_atoms": 0.56, "largest_shares": {"In105": 0.18, "In111": 0.18, "Ga95": 0.04, "As103": 0.04}}, {"eV": 1.01, "spin": "up", "filling": 0.0, "share_on_the_near_atoms": 0.5, "largest_shares": {"As103": 0.13, "As87": 0.06, "As81": 0.05, "Ga96": 0.05}}, {"eV": 1.06, "spin": "down", "filling": 0.0, "share_on_the_near_atoms": 0.47, "largest_shares": {"As103": 0.12, "As87": 0.06, "Ga96": 0.06, "Ga93": 0.06}}], "included_correction_for_periodic_images_eV": 0.12, "near_atoms_angstrom": {"As103": [-0.02, -0.08, 0.1], "As87": [-1.41, 1.37, -1.43], "As97": [1.48, 1.5, 1.28], "As81": [1.53, -1.31, -1.44], "Ga96": [-2.89, 2.88, -0.02], "Ga93": [2.9, -2.91, -0.03], "Ga79": [-2.85, -0.04, -2.98], "In73": [0.0, -2.9, -2.93], "In109": [2.92, -0.01, 2.96], "In74": [0.08, 2.96, -2.94], "In106": [0.0, 2.9, 3.01], "Ga94": [2.97, 2.95, -0.13], "In111": [-2.86, -0.09, 3.09], "Ga77": [2.97, 0.07, -3.0], "In105": [-0.1, -2.85, 3.11], "Ga95": [-3.26, -3.28, -0.35], "As98": [1.42, -4.24, 1.45], "As99": [-4.27, 1.46, 1.46], "As83": [-4.3, -1.43, -1.5], "P113": [1.46, -1.43, 4.5], "P119": [-1.43, 1.44, 4.51], "As88": [-1.56, -4.52, -1.54], "As100": [-4.4, -4.39, 1.45], "P115": [-4.43, -1.51, 4.49], "P120": [-1.51, -4.45, 4.48]}}, "change of HSE06's formation energy in a cell of twice the area, eV": 0.07, "higher_forms_without_the_electronic_search": {"r²SCAN": [{"eV_higher": 0.21, "net_spin_moment_mu_B": 1, "new_bonds_angstrom": {"As81–As87": 2.5, "As87–As97": 2.5, "As87–As103": 2.55}, "broken_bonds_angstrom": {"In74–As87": 3.69, "Ga79–As87": 4.51, "As87–Ga96": 4.5}}]}}, {"charge": "+1", "formation_energy_eV": {"HSE06": 2.61, "HISS": 3.07, "r²SCAN": 2.86}, "in_HSE06": {"net_spin_moment_mu_B": 0, "atoms": [{"atom": "As97", "bonds_angstrom": {"As103": 2.474, "Ga94": 2.501, "In106": 2.685, "In109": 2.693}, "bond_angles_degrees": [100.2, 104.8, 107.5, 111.8, 113.5, 117.3], "iao_charge": -0.11, "iao_charge_in_the_clean_stack": -0.22}, {"atom": "As103", "bonds_angstrom": {"As97": 2.474, "As81": 2.498, "As87": 2.515}, "bond_angles_degrees": [103.9, 105.3, 105.5], "iao_charge": 0.12, "iao_charge_in_the_clean_stack": -0.22}, {"atom": "As81", "bonds_angstrom": {"As103": 2.498, "Ga77": 2.513, "Ga93": 2.548, "In73": 2.664}, "bond_angles_degrees": [103.6, 105.8, 106.8, 108.8, 113.8, 117.0], "iao_charge": -0.06, "iao_charge_in_the_clean_stack": -0.17}, {"atom": "As87", "bonds_angstrom": {"As103": 2.515, "Ga79": 2.539, "Ga96": 2.549, "In74": 2.646}, "bond_angles_degrees": [107.7, 108.3, 108.6, 109.5, 111.0, 111.6], "iao_charge": -0.06, "iao_charge_in_the_clean_stack": -0.17}, {"atom": "Ga95", "bonds_angstrom": {"As100": 2.408, "As83": 2.417, "As88": 2.419}, "bond_angles_degrees": [117.1, 117.9, 120.3], "iao_charge": 0.23, "iao_charge_in_the_clean_stack": 0.11}, {"atom": "In105", "bonds_angstrom": {"P113": 2.593, "P120": 2.598, "As98": 2.763, "In111": 3.065}, "bond_angles_degrees": [95.7, 98.9, 101.4, 102.3, 105.3, 148.1], "iao_charge": 0.16, "iao_charge_in_the_clean_stack": 0.28}, {"atom": "In111", "bonds_angstrom": {"P119": 2.593, "P115": 2.596, "As99": 2.774, "In105": 3.065}, "bond_angles_degrees": [96.0, 99.4, 100.7, 101.8, 104.7, 148.6], "iao_charge": 0.16, "iao_charge_in_the_clean_stack": 0.29}], "distances_across_the_defect_angstrom": {"As97–As103": 2.47, "As103–As81": 2.5, "As103–As87": 2.52, "As97–As81": 3.92, "As97–As87": 3.97, "As81–As87": 3.99}, "new_bonds_angstrom": {"As81–As103": 2.5, "As87–As103": 2.52, "As97–As103": 2.47, "In105–In111": 3.06}, "broken_bonds_angstrom": {"Ga95–As103": 4.59, "As103–In105": 3.85, "As103–In111": 3.9}, "largest_move_of_a_host_atom_angstrom": {"within 5 Å": 2.55, "beyond": 0.13}, "localised_orbitals": [{"eV": 1.12, "spin": "both", "filling": 0.0, "share_on_the_near_atoms": 0.48, "largest_shares": {"Ga95": 0.1, "As103": 0.1, "As87": 0.04, "As97": 0.04}}], "included_correction_for_periodic_images_eV": 0.04, "near_atoms_angstrom": {"As103": [0.0, -0.05, 0.08], "As87": [-1.41, 1.39, -1.42], "As81": [1.55, -1.29, -1.44], "As97": [1.49, 1.52, 1.29], "In105": [-0.42, -2.56, 2.98], "In111": [-2.59, -0.39, 2.97], "Ga96": [-2.9, 2.86, 0.02], "Ga93": [2.87, -2.91, 0.02], "In73": [0.0, -2.88, -2.91], "Ga79": [-2.84, -0.03, -2.96], "In109": [2.89, -0.02, 2.99], "In74": [0.08, 2.99, -2.92], "In106": [-0.03, 2.89, 3.03], "Ga94": [2.98, 2.98, -0.1], "Ga77": [2.98, 0.08, -2.98], "As98": [1.32, -4.13, 1.52], "Ga95": [-3.25, -3.26, -0.32], "As99": [-4.17, 1.37, 1.53], "As83": [-4.3, -1.41, -1.48], "P113": [1.4, -1.46, 4.46], "P119": [-1.48, 1.4, 4.48], "As88": [-1.56, -4.5, -1.52], "As100": [-4.41, -4.38, 1.47], "P120": [-1.49, -4.41, 4.46], "P115": [-4.42, -1.47, 4.47]}}, "change of HSE06's formation energy in a cell of twice the area, eV": 0.08, "higher_forms_without_the_electronic_search": {"r²SCAN": [{"eV_higher": 0.52, "net_spin_moment_mu_B": 0, "new_bonds_angstrom": {"In74–Ga96": 2.92, "As81–As87": 2.48, "As87–As97": 2.51, "As87–As103": 2.51}, "broken_bonds_angstrom": {"In74–As87": 3.69, "Ga79–As87": 4.58, "As87–Ga96": 3.98}}, {"eV_higher": 0.91, "net_spin_moment_mu_B": 0, "new_bonds_angstrom": {"As81–As87": 2.52, "As81–As103": 2.5}, "broken_bonds_angstrom": {"Ga77–As81": 4.3, "As81–Ga93": 4.37}}, {"eV_higher": 0.99, "net_spin_moment_mu_B": 0, "new_bonds_angstrom": {"As81–As97": 2.54, "As87–As97": 2.57}, "broken_bonds_angstrom": {"As97–In106": 4.13, "As97–In109": 4.14}}, {"eV_higher": 1.08, "net_spin_moment_mu_B": 0}]}}, {"charge": "0", "formation_energy_eV": {"HSE06": 3.34, "HISS": 4.01, "r²SCAN": 3.33}, "in_HSE06": {"net_spin_moment_mu_B": 1, "atoms": [{"atom": "As97", "bonds_angstrom": {"As103": 2.495, "Ga94": 2.505, "In106": 2.683, "In109": 2.691}, "bond_angles_degrees": [100.6, 104.7, 107.4, 111.1, 112.7, 118.4], "iao_charge": -0.12, "iao_charge_in_the_clean_stack": -0.22}, {"atom": "As103", "bonds_angstrom": {"As97": 2.495, "As81": 2.5, "As87": 2.515}, "bond_angles_degrees": [102.8, 104.2, 105.5], "iao_charge": 0.13, "iao_charge_in_the_clean_stack": -0.22}, {"atom": "As81", "bonds_angstrom": {"As103": 2.5, "Ga77": 2.515, "Ga93": 2.551, "In73": 2.669}, "bond_angles_degrees": [103.4, 105.0, 106.6, 109.8, 113.2, 117.6], "iao_charge": -0.06, "iao_charge_in_the_clean_stack": -0.17}, {"atom": "As87", "bonds_angstrom": {"As103": 2.515, "Ga79": 2.545, "Ga96": 2.552, "In74": 2.647}, "bond_angles_degrees": [107.2, 108.6, 109.3, 109.3, 110.3, 112.1], "iao_charge": -0.06, "iao_charge_in_the_clean_stack": -0.17}, {"atom": "Ga95", "bonds_angstrom": {"As88": 2.499, "As100": 2.5, "As83": 2.51}, "bond_angles_degrees": [107.1, 107.1, 108.9], "iao_charge": 0.0, "iao_charge_in_the_clean_stack": 0.11}, {"atom": "In105", "bonds_angstrom": {"P120": 2.608, "P113": 2.617, "As98": 2.771, "In111": 3.042}, "bond_angles_degrees": [94.6, 98.3, 101.3, 102.6, 104.1, 149.5], "iao_charge": 0.17, "iao_charge_in_the_clean_stack": 0.28}, {"atom": "In111", "bonds_angstrom": {"P115": 2.601, "P119": 2.602, "As99": 2.774, "In105": 3.042}, "bond_angles_degrees": [96.1, 99.4, 101.4, 101.8, 104.9, 148.0], "iao_charge": 0.17, "iao_charge_in_the_clean_stack": 0.29}], "distances_across_the_defect_angstrom": {"As97–As103": 2.5, "As103–As81": 2.5, "As103–As87": 2.51, "As97–As81": 3.9, "As97–As87": 3.95, "As81–As87": 3.99}, "new_bonds_angstrom": {"As81–As103": 2.5, "As87–As103": 2.51, "As97–As103": 2.5, "In105–In111": 3.04}, "broken_bonds_angstrom": {"Ga95–As103": 4.0, "As103–In105": 3.8, "As103–In111": 3.87}, "largest_move_of_a_host_atom_angstrom": {"within 5 Å": 2.51, "beyond": 0.14}, "hirshfeld_spins": {"Ga95": 0.34, "As83": 0.07, "As88": 0.07}, "hyperfine_couplings_MHz": [{"atom": "Ga95", "isotope": "Ga-69", "isotropic": 2043.4, "principal_values": [1978.7, 1980.9, 2170.6]}, {"atom": "In111", "isotope": "In-115", "isotropic": 314.0, "principal_values": [298.9, 305.5, 337.7]}, {"atom": "As88", "isotope": "As-75", "isotropic": 157.9, "principal_values": [139.0, 143.8, 190.9]}, {"atom": "As83", "isotope": "As-75", "isotropic": 147.3, "principal_values": [126.3, 129.9, 185.9]}], "localised_orbitals": [{"eV": 0.32, "spin": "up", "filling": 1.0, "share_on_the_near_atoms": 0.43, "largest_shares": {"Ga95": 0.27, "As83": 0.07, "As88": 0.06, "In111": 0.05}}, {"eV": 1.08, "spin": "down", "filling": 0.0, "share_on_the_near_atoms": 0.43, "largest_shares": {"Ga95": 0.23, "As83": 0.05, "As88": 0.05, "As103": 0.04}}, {"eV": 1.34, "spin": "up", "filling": 0.0, "share_on_the_near_atoms": 0.44, "largest_shares": {"As103": 0.12, "As87": 0.06, "As81": 0.05, "Ga96": 0.05}}, {"eV": 1.35, "spin": "down", "filling": 0.0, "share_on_the_near_atoms": 0.44, "largest_shares": {"As103": 0.12, "As87": 0.06, "As81": 0.05, "Ga96": 0.05}}], "included_correction_for_periodic_images_eV": -0.01, "near_atoms_angstrom": {"As103": [-0.04, -0.09, 0.08], "As87": [-1.42, 1.38, -1.42], "As97": [1.47, 1.5, 1.27], "As81": [1.53, -1.3, -1.44], "In105": [-0.45, -2.55, 2.94], "In111": [-2.6, -0.39, 2.97], "Ga96": [-2.9, 2.87, 0.03], "Ga93": [2.87, -2.91, 0.02], "Ga95": [-2.86, -2.92, 0.02], "In73": [-0.02, -2.93, -2.88], "Ga79": [-2.89, -0.04, -2.93], "In109": [2.89, -0.03, 2.97], "In74": [0.08, 2.98, -2.91], "In106": [-0.04, 2.89, 3.01], "Ga94": [2.98, 2.97, -0.09], "Ga77": [2.98, 0.08, -2.97], "As98": [1.32, -4.13, 1.51], "As99": [-4.18, 1.37, 1.53], "As83": [-4.27, -1.45, -1.45], "P113": [1.39, -1.47, 4.44], "P119": [-1.48, 1.42, 4.48], "As88": [-1.6, -4.47, -1.49], "As100": [-4.37, -4.33, 1.43], "P120": [-1.5, -4.41, 4.44], "P115": [-4.42, -1.48, 4.47]}}, "change of HSE06's formation energy in a cell of twice the area, eV": 0.16, "higher_forms_without_the_electronic_search": {"r²SCAN": [{"eV_higher": 0.51, "net_spin_moment_mu_B": 1, "new_bonds_angstrom": {"As81–As97": 2.69}, "broken_bonds_angstrom": {"As97–In106": 3.62}}, {"eV_higher": 0.55, "net_spin_moment_mu_B": 1, "new_bonds_angstrom": {"In73–Ga93": 2.92, "As81–As87": 2.48, "As81–As97": 2.51, "As81–As103": 2.51}, "broken_bonds_angstrom": {"In73–As81": 3.55, "Ga77–As81": 4.07, "As81–Ga93": 4.04}}, {"eV_higher": 0.83, "net_spin_moment_mu_B": 1, "new_bonds_angstrom": {"As81–As103": 2.65}, "broken_bonds_angstrom": {"Ga77–As81": 3.73}}]}}, {"charge": "−1", "formation_energy_eV": {"HSE06": 3.93, "HISS": 4.61, "r²SCAN": 3.55}, "in_HSE06": {"net_spin_moment_mu_B": 0, "atoms": [{"atom": "As97", "bonds_angstrom": {"Ga94": 2.453, "In109": 2.63, "In106": 2.635}, "bond_angles_degrees": [95.4, 102.6, 103.2], "iao_charge": -0.26, "iao_charge_in_the_clean_stack": -0.22}, {"atom": "As103", "bonds_angstrom": {"Ga95": 2.453, "In111": 2.63, "In105": 2.635}, "bond_angles_degrees": [95.4, 102.6, 103.2], "iao_charge": -0.26, "iao_charge_in_the_clean_stack": -0.22}, {"atom": "As81", "bonds_angstrom": {"Ga77": 2.487, "Ga93": 2.492, "In73": 2.635}, "bond_angles_degrees": [106.3, 109.1, 113.2], "iao_charge": -0.05, "iao_charge_in_the_clean_stack": -0.17}, {"atom": "As87", "bonds_angstrom": {"Ga79": 2.487, "Ga96": 2.492, "In74": 2.635}, "bond_angles_degrees": [106.3, 109.1, 113.2], "iao_charge": -0.05, "iao_charge_in_the_clean_stack": -0.17}], "distances_across_the_defect_angstrom": {"As103–As87": 3.7, "As97–As81": 3.7, "As97–As103": 3.72, "As103–As81": 3.84, "As97–As87": 3.84, "As81–As87": 4.22}, "largest_move_of_a_host_atom_angstrom": {"within 5 Å": 0.46, "beyond": 0.09}, "hirshfeld_spins": {"As81": -0.49, "As87": 0.49}, "localised_orbitals": [{"eV": -0.35, "spin": "down", "filling": 1.0, "share_on_the_near_atoms": 0.37, "largest_shares": {"As103": 0.1, "As97": 0.07, "As81": 0.04, "As100": 0.03}}, {"eV": -0.34, "spin": "up", "filling": 1.0, "share_on_the_near_atoms": 0.37, "largest_shares": {"As103": 0.11, "As97": 0.08, "As87": 0.04, "As100": 0.03}}, {"eV": 0.61, "spin": "down", "filling": 0.0, "share_on_the_near_atoms": 0.65, "largest_shares": {"As87": 0.41}}, {"eV": 0.61, "spin": "up", "filling": 0.0, "share_on_the_near_atoms": 0.65, "largest_shares": {"As81": 0.41}}], "included_correction_for_periodic_images_eV": 0.02, "near_atoms_angstrom": {"As103": [-1.32, -1.31, 1.12], "As97": [1.32, 1.31, 1.12], "As81": [1.59, -1.39, -1.39], "As87": [-1.59, 1.39, -1.39], "In105": [-0.08, -2.82, 2.9], "In106": [0.08, 2.82, 2.9], "In111": [-2.85, -0.08, 2.87], "In109": [2.85, 0.08, 2.87], "In73": [-0.02, -2.91, -2.83], "In74": [0.02, 2.91, -2.83], "Ga94": [2.88, 2.87, 0.05], "Ga95": [-2.88, -2.87, 0.05], "Ga77": [2.95, 0.02, -2.92], "Ga79": [-2.95, -0.02, -2.92], "Ga93": [2.95, -2.94, 0.0], "Ga96": [-2.95, 2.94, 0.0], "As98": [1.52, -4.33, 1.45]}}, "change of HSE06's formation energy in a cell of twice the area, eV": 0.11, "higher_forms_without_the_electronic_search": {"HSE06": [{"eV_higher": 0.12, "net_spin_moment_mu_B": 0, "new_bonds_angstrom": {"As81–As103": 2.51, "As87–As103": 2.52, "As97–As103": 2.55, "In105–In111": 3.0}, "broken_bonds_angstrom": {"Ga95–As103": 3.46, "As103–In105": 3.71, "As103–In111": 3.83}}], "r²SCAN": [{"eV_higher": 0.01, "net_spin_moment_mu_B": 2}, {"eV_higher": 0.26, "net_spin_moment_mu_B": 0, "new_bonds_angstrom": {"As81–As97": 2.56, "As87–As97": 2.58, "In106–In109": 3.11}, "broken_bonds_angstrom": {"Ga94–As97": 2.85, "As97–In106": 3.48, "As97–In109": 3.5}}, {"eV_higher": 0.6, "net_spin_moment_mu_B": 0, "new_bonds_angstrom": {"As81–As103": 2.65}, "broken_bonds_angstrom": {"Ga77–As81": 3.71}}, {"eV_higher": 0.9, "net_spin_moment_mu_B": 0, "new_bonds_angstrom": {"As72–As87": 2.63, "In74–As81": 2.93, "In74–As97": 2.86}, "broken_bonds_angstrom": {"As72–In74": 4.19}}]}}, {"charge": "−2", "formation_energy_eV": {"HSE06": 4.28, "HISS": 5.24, "r²SCAN": 3.69}, "in_HSE06": {"net_spin_moment_mu_B": 1, "atoms": [{"atom": "As97", "bonds_angstrom": {"Ga94": 2.464, "In106": 2.618, "In109": 2.619}, "bond_angles_degrees": [95.8, 101.8, 102.8], "iao_charge": -0.24, "iao_charge_in_the_clean_stack": -0.22}, {"atom": "As103", "bonds_angstrom": {"Ga95": 2.464, "In105": 2.618, "In111": 2.619}, "bond_angles_degrees": [95.8, 101.8, 102.8], "iao_charge": -0.24, "iao_charge_in_the_clean_stack": -0.22}, {"atom": "As81", "bonds_angstrom": {"Ga77": 2.464, "Ga93": 2.49, "In73": 2.614}, "bond_angles_degrees": [102.1, 104.9, 108.6], "iao_charge": -0.14, "iao_charge_in_the_clean_stack": -0.17}, {"atom": "As87", "bonds_angstrom": {"Ga79": 2.464, "Ga96": 2.49, "In74": 2.614}, "bond_angles_degrees": [102.2, 104.9, 108.6], "iao_charge": -0.14, "iao_charge_in_the_clean_stack": -0.17}], "distances_across_the_defect_angstrom": {"As103–As87": 3.58, "As97–As81": 3.58, "As97–As103": 3.66, "As103–As81": 3.71, "As97–As87": 3.71, "As81–As87": 3.91}, "largest_move_of_a_host_atom_angstrom": {"within 5 Å": 0.47, "beyond": 0.08}, "hirshfeld_spins": {"As87": 0.23, "As81": 0.23, "As84": 0.06, "As86": 0.06}, "hyperfine_couplings_MHz": [{"atom": "As87", "isotope": "As-75", "isotropic": 223.3, "principal_values": [139.4, 142.2, 388.4]}, {"atom": "As81", "isotope": "As-75", "isotropic": 219.7, "principal_values": [137.2, 140.0, 381.9]}, {"atom": "As84", "isotope": "As-75", "isotropic": 6.1, "principal_values": [-18.5, -17.6, 54.5]}, {"atom": "As86", "isotope": "As-75", "isotropic": 5.9, "principal_values": [-18.6, -17.7, 54.0]}], "localised_orbitals": [{"eV": -0.12, "spin": "up", "filling": 1.0, "share_on_the_near_atoms": 0.45, "largest_shares": {"As103": 0.1, "As97": 0.09, "As87": 0.04, "As81": 0.04}}, {"eV": 0.02, "spin": "up", "filling": 1.0, "share_on_the_near_atoms": 0.5, "largest_shares": {"As97": 0.09, "As81": 0.09, "As87": 0.09, "As103": 0.08}}, {"eV": 0.19, "spin": "up", "filling": 1.0, "share_on_the_near_atoms": 0.39, "largest_shares": {"As81": 0.09, "As87": 0.09, "As97": 0.04, "As103": 0.04}}, {"eV": 0.23, "spin": "down", "filling": 1.0, "share_on_the_near_atoms": 0.61, "largest_shares": {"As81": 0.14, "As87": 0.14, "As97": 0.08, "As103": 0.08}}, {"eV": 0.66, "spin": "down", "filling": 0.0, "share_on_the_near_atoms": 0.59, "largest_shares": {"As87": 0.19, "As81": 0.18, "As84": 0.05, "As86": 0.05}}], "included_correction_for_periodic_images_eV": 0.11, "near_atoms_angstrom": {"As103": [-1.29, -1.3, 1.15], "As97": [1.29, 1.3, 1.16], "As81": [1.48, -1.28, -1.32], "As87": [-1.48, 1.28, -1.32], "In74": [-0.04, 2.87, -2.81], "In73": [0.04, -2.87, -2.81], "Ga95": [-2.85, -2.85, 0.05], "Ga94": [2.85, 2.85, 0.05], "In111": [-2.85, -0.09, 2.87], "In109": [2.85, 0.09, 2.87], "In105": [-0.1, -2.84, 2.91], "In106": [0.1, 2.84, 2.91], "Ga93": [2.9, -2.88, -0.05], "Ga96": [-2.9, 2.88, -0.05], "Ga77": [2.91, -0.05, -2.9], "Ga79": [-2.91, 0.05, -2.9], "As98": [1.52, -4.32, 1.44]}}, "change of HSE06's formation energy in a cell of twice the area, eV": 0.05, "higher_forms_without_the_electronic_search": {"r²SCAN": [{"eV_higher": 1.19, "net_spin_moment_mu_B": 1, "new_bonds_angstrom": {"As81–As103": 2.48, "Ga95–In105": 3.02, "As97–As103": 2.5, "In105–In111": 2.95}, "broken_bonds_angstrom": {"Ga95–As103": 3.7, "As103–In105": 3.09, "As103–In111": 3.92}}]}}, {"charge": "−3", "formation_energy_eV": {"HSE06": 4.83, "HISS": 5.93, "r²SCAN": 4.11}, "in_HSE06": {"net_spin_moment_mu_B": 0, "atoms": [{"atom": "As97", "bonds_angstrom": {"Ga94": 2.465, "In106": 2.598, "In109": 2.604}, "bond_angles_degrees": [97.8, 102.3, 103.3], "iao_charge": -0.23, "iao_charge_in_the_clean_stack": -0.22}, {"atom": "As103", "bonds_angstrom": {"Ga95": 2.465, "In105": 2.598, "In111": 2.605}, "bond_angles_degrees": [97.8, 102.3, 103.3], "iao_charge": -0.23, "iao_charge_in_the_clean_stack": -0.22}, {"atom": "As81", "bonds_angstrom": {"Ga77": 2.452, "Ga93": 2.454, "In73": 2.606}, "bond_angles_degrees": [99.3, 101.8, 105.5], "iao_charge": -0.2, "iao_charge_in_the_clean_stack": -0.17}, {"atom": "As87", "bonds_angstrom": {"Ga79": 2.451, "Ga96": 2.454, "In74": 2.606}, "bond_angles_degrees": [99.3, 101.8, 105.5], "iao_charge": -0.2, "iao_charge_in_the_clean_stack": -0.17}], "distances_across_the_defect_angstrom": {"As103–As87": 3.53, "As97–As81": 3.53, "As103–As81": 3.66, "As97–As87": 3.67, "As97–As103": 3.69, "As81–As87": 3.82}, "largest_move_of_a_host_atom_angstrom": {"within 5 Å": 0.44, "beyond": 0.09}, "localised_orbitals": [{"eV": 0.04, "spin": "both", "filling": 1.0, "share_on_the_near_atoms": 0.45, "largest_shares": {"As103": 0.12, "As97": 0.11, "Ga95": 0.03, "Ga94": 0.03}}, {"eV": 0.12, "spin": "both", "filling": 1.0, "share_on_the_near_atoms": 0.39, "largest_shares": {"As103": 0.07, "As97": 0.07, "As83": 0.05, "As85": 0.05}}, {"eV": 0.31, "spin": "both", "filling": 1.0, "share_on_the_near_atoms": 0.59, "largest_shares": {"As81": 0.11, "As87": 0.11, "As97": 0.1, "As103": 0.1}}, {"eV": 0.5, "spin": "both", "filling": 1.0, "share_on_the_near_atoms": 0.49, "largest_shares": {"As81": 0.13, "As87": 0.13, "As84": 0.05, "As86": 0.05}}], "included_correction_for_periodic_images_eV": 0.23, "near_atoms_angstrom": {"As103": [-1.29, -1.32, 1.18], "As97": [1.29, 1.32, 1.18], "As81": [1.45, -1.24, -1.25], "As87": [-1.45, 1.24, -1.25], "In74": [-0.09, 2.84, -2.78], "In73": [0.09, -2.84, -2.78], "Ga95": [-2.85, -2.85, 0.04], "Ga94": [2.85, 2.85, 0.04], "In111": [-2.85, -0.08, 2.85], "In109": [2.85, 0.08, 2.85], "In105": [-0.09, -2.86, 2.9], "In106": [0.09, 2.86, 2.9], "Ga77": [2.89, -0.1, -2.87], "Ga79": [-2.89, 0.1, -2.87], "Ga93": [2.89, -2.88, -0.13], "Ga96": [-2.89, 2.88, -0.13], "As98": [1.54, -4.31, 1.42]}}, "change of HSE06's formation energy in a cell of twice the area, eV": -0.01}], "agreement_of_the_functionals": {"formation_energies_of_one_sign": "7 of 7"}, "run_times": ["r²SCAN relaxation in our DFT code, 37 runs (191 to 192 atoms): 85 to 1,023 s each on 16 vCPUs (AMD EPYC, AMD EPYC 9755, Intel Xeon, Intel Xeon 6975P-C).", "search of the defect's forms with the learned potential PET-MAD, 2 runs (191 atoms): 140 to 148 s each on 16 vCPUs (AMD EPYC).", "r²SCAN single point with a search for lower states in our DFT code, 8 runs (191 to 192 atoms): 127 to 414 s each on 32 vCPUs (AMD EPYC, Intel Xeon).", "r²SCAN rough single points on the proposed forms in our DFT code, 5 runs (191 atoms): 171 to 306 s each on 16 vCPUs (AMD EPYC, Intel Xeon).", "r²SCAN relaxation in our DFT code, 28 runs (191 atoms): 153 to 1,107 s each on 32 vCPUs (AMD EPYC, AMD EPYC 9755, Intel Xeon).", "relaxations with a learned potential, and not DFT, 12 runs (191 atoms): 5 to 9 s each on one shared H100.", "HSE06 relaxation in our DFT code (192 atoms): 293 s on 32 vCPUs (AMD EPYC).", "HSE06 single point with a search for lower states in our DFT code (192 atoms): 58 s on one H200.", "HSE06 relaxation in our DFT code, 18 runs (191 to 384 atoms): 20 to 327 s each on one H100.", "HSE06 single point with a search for lower states in our DFT code, 16 runs (191 atoms): 59 to 131 s each on one H100.", "HISS single point with a search for lower states in our DFT code, 8 runs (191 to 192 atoms): 74 to 137 s each on one H100.", "TASK single point with a search for lower states in our DFT code, 7 runs (191 atoms): 16 to 28 s each on one H100.", "TASK single point with a search for lower states in our DFT code (192 atoms): 143 s on 32 vCPUs (AMD EPYC)."]}